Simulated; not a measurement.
{"formula": "PdCu14Si", "space_group": "Amm2", "property": "Bader charges", "method": {"name": "r²SCAN, with Bader's analysis of the density", "program": "our DFT code", "known_error": "In our tests on over 100 crystals, our DFT code's and VASP's mean charges of an element differed by 0.01 e in the median, and by about 0.3 e at most, in perchlorates, where our DFT code's match a calculation with all the electrons."}, "notes": ["Sites are numbered by element in the order of the structure's list, and are given only where an element's atoms differ by 0.05 e or more.", "A Bader charge is not an oxidation state: in a salt it's usually smaller, and in an alloy it also counts how the atoms share the space.", "Our own script averages the atoms' charges, and gives any maximum of the density on a bond between two like atoms of a non-metal or metalloid to those atoms.", "Electrons between the atoms, as in an electride, count as an atom's unless the density has a maximum there."], "values": {"mean_charges_e": {"Pd": -0.48, "Cu": 0.02, "Si": 0.21}, "charges_of_unlike_sites_e": {"Cu1": 0.0, "Cu2": 0.0, "Cu3": 0.0, "Cu4": 0.03, "Cu5": 0.06, "Cu6": 0.0, "Cu7": 0.03}, "mean_basin_volumes_Å3": {"Pd": 15.1, "Cu": 11.4, "Si": 12.8}}, "structure": {"cell": {"a": 8.357, "b": 5.045, "c": 8.901}, "sites": [["Pd", "2a", 0, 0, 0], ["Cu", "2b", 0.5, 0, 0.1771], ["Cu", "2b", 0.5, 0, 0.6742], ["Cu", "4c", 0.2469, 0, 0.3408], ["Cu", "4c", 0.2591, 0, 0.8379], ["Cu", "4d", 0, 0.2494, 0.7509], ["Cu", "4e", 0.5, 0.2474, 0.4256], ["Cu", "8f", 0.2543, 0.2477, 0.5907], ["Si", "2a", 0, 0, 0.503]], "relaxed_in": "r²SCAN", "starting_structure": "a calculated one from the Alexandria database"}, "ground_state": {"method": "r²SCAN", "program": "our DFT code", "energy_above_hull_meV_per_atom": 29, "magnetic_order": "none"}, "run_times": {"this_property": ["Our DFT code, r²SCAN single point with Bader charges (16 atoms, 1,200 k-points): 2.4 min on 16 vCPUs (Intel Xeon)."]}}